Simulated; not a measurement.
{"formula": "Ca3Sn2O7", "space_group": "Cmcm", "property": "band gap under pressure", "method": {"name": "r²SCAN, from cells of slightly less and more volume with the shape and atoms relaxed, at 0 K", "program": "dft", "known_error": "In our tests of r²SCAN on nine mostly stiff crystals without moments, the gap's dE/d ln V was on average 1.0 eV from the measured one and its dE/dP 7 meV per GPa, though a soft crystal's error per GPa can be many times that."}, "notes": ["The slopes leave out spin–orbit coupling, which can change them.", "The remaining notes are on the crystal's structure and ground state.", "The gap in r²SCAN is typically 20 to 30% too narrow, by our tests."], "caution": "Some of these results are doubtful; see the notes after them.", "structure": {"cell": {"a": 19.688, "b": 5.682, "c": 5.629}, "sites": [["Ca", "4c", 0, 0.2271, 0.25], ["Ca", "8g", 0.1911, 0.2401, 0.25], ["Sn", "8g", 0.1005, 0.7465, 0.25], ["O", "4c", 0, 0.6396, 0.25], ["O", "8e", 0.0765, 0, 0], ["O", "8e", 0.3753, 0, 0], ["O", "8g", 0.2002, 0.8415, 0.25]], "relaxed_in": "r²SCAN", "starting_structure": "a guess, made by putting other elements into another crystal's structure, and relaxing or resizing it with learned potentials"}, "values": {"gap_slope_with_pressure_meV_per_GPa": 61.5, "gap_slope_with_log_volume_eV": -8.99, "least_direct_gap_slope_with_log_volume_eV": -9.0, "hydrostatic_bulk_modulus_GPa": 146}, "ground_state": {"method": "r²SCAN", "program": "dft", "energy_above_hull_meV_per_atom": 58, "band_gap_eV": 3.33, "band_gap_with_spin_orbit_eV": 3.34, "magnetic_order": "none"}, "notes_on_the_results": {"notes": ["With 2% less and more volume (steps of 0.02 in ln V), and the shape and atoms relaxed, the pressure changes by +3.05 and −2.80 GPa, which is a bulk modulus of 146 GPa. Each 1% of volume changes a by 0.35%, b by 0.23% and c by 0.42%.", "The r²SCAN gap changes by +182 meV when squeezed and by −178 meV when stretched, so dE/d ln V is −8.99 eV and dE/dP is 61.5 meV per GPa.", "The gap stays direct, so the least direct gap has nearly the same slope.", "A small strain leads to a lower energy, so the structure may be unstable, and these results are for it with its symmetry kept.", "The remaining notes are on the crystal's structure and ground state.", "Another structure of this formula, one from the Materials Project in space group Cmc2_1, lies 33 meV per atom below the crystal."]}, "run_times": {"this_property": ["r²SCAN relaxation in a fixed cell, 6 runs (24 atoms, 128 k-points): from 13 s (1 step) to 1.7 min (5 steps) on 16 vCPUs (AMD EPYC), summing to 3.5 min.", "r²SCAN single point with band energies, 3 runs (24 atoms, 32 k-points): from 8 s (bands at 28 k-points) to 13 s (bands at 52 k-points) on 16 vCPUs (AMD EPYC), summing to 33 s.", "Together these used 64 vCPU-minutes."]}}